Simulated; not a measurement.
{"material": "P4/nmm ZrSiSe(001) on P4/mbm Nb₃B₂(100)", "family": "joints between two conductors", "design": {"substrate": "Nb3B2", "film": "ZrSiSe", "fit": 1}, "method": "One abrupt interface between two stoichiometric slabs in vacuum, at 0 K, with the film strained to the substrate. Indices are on the axes of each space group's standard setting. Each crystal was relaxed beforehand in r²SCAN+rVV10 in VASP. The learned potential PET-MAD ranked its faces and endings, and with D3 chose the arrangement, and but for magnetic metals and some other magnets set the film's thinning and inner displacements and each slab's far face, which DFT holds as they are. r²SCAN+rVV10 in our DFT code (PAW, 480 eV, dipole correction) relaxed up to 6 Å on each side of the interface, and the same atoms of each slab alone, for up to three pairs of endings. The values are those of the pair with the highest work of separation less the cost of its two cuts, which is the potential's less what the bare slabs gain in DFT.", "check_against_measurements": {"summary": "The works were compared with published values for 30 pairs. The 6 pairs of solid elements, whose values rest on estimated surface energies, were 0.27 J/m² off (root mean square), but the 24 of a metal on a carbide, nitride or boride, mostly measured as liquid drops and then raised by 28% (the median by which the solid metals' calculated surface energies exceed their liquids' measured surface tensions), were 1.3 J/m² too high on average, and their differences hardly beat predicting none (1.15 against 1.26 J/m²). The work functions of 41 faces, nearly all of elements, were 0.31 eV off, and 0.11 eV too low on average. Works between other compounds, and the distance, are unchecked. About a fifth of the library was added after this comparison: most of its magnets, ordered alloys and semimetals, every crystal of over 24 atoms, and those with Pr, Nd or a noble gas.", "properties": {"work of separation": {"bar": "missed, with an error in a change of 1.18 J/m², against a bar of 0.45 and 1.44 for predicting no change", "least_change_taken_as_resolved": "1.45 J/m²"}, "contact potential": {"bar": "missed, with an error in a change of 0.41 eV, against a bar of 0.30 and 0.82 for predicting no change", "least_change_taken_as_resolved": "0.45 eV"}}}, "warnings": ["Nothing tests how far the two crystals would react in time, or whether this interface could be grown. Other faces, endings or oxygen contents can give very different values."], "caution": "Some of these results are doubtful; see the notes after them.", "substrate": {"formula": "Nb3B2", "space_group": "P4/mbm", "lattice_lengths_A": [6.195, 6.195, 3.289], "face": "(100)", "cells_in_the_ending": 1, "outer_planes_before_relaxing": "Nb, B at 0.5 Å, Nb at 1.1 Å, B at 1.8 Å", "on_the_relaxed_bare_face": "each element's outermost atom lies at a depth of 0.0 Å for Nb and 0.5 Å for B", "bare_work_function_eV": 3.96}, "film": {"formula": "ZrSiSe", "space_group": "P4/nmm", "lattice_lengths_A": [3.61, 3.61, 8.538], "face": "(001)", "cells_in_the_ending": 1, "outer_planes_before_relaxing": "Se, Zr at 1.0 Å", "on_the_relaxed_bare_face": "each element's outermost atom lies at a depth of 0.0 Å for Se, 1.1 Å for Zr and 3.3 Å for Si", "note": "The lattice lengths are the unstrained crystal's, and the bare levels the strained film's.", "bare_work_function_eV": 4.9}, "fit": "8 cells of ZrSiSe(001) on 5 of Nb₃B₂(100), with [100] along [01-1], in 101.9 Å² and 196 atoms; the film is strained by +1.9% and −4.1% in the plane and +1.8% along its normal", "values": {"work_of_separation_J_per_m2": 1.61, "shortest_distance_across_A": 2.48, "contact_potential_eV": 0.94}, "standard_errors": {}, "definitions": {"work_of_separation_J_per_m2": "The energy to part the interface into two relaxed slabs, with the film still strained.", "shortest_distance_across_A": "The shortest distance between an atom of the substrate and one of the film.", "contact_potential_eV": "The film's work function less the substrate's, on the bare faces that join."}, "search": ["the learned potential PET-MAD, with D3's dispersion, relaxed 30 placings of 3 pairs of endings, and has a work of separation of 1.89 J/m² for this one", "Nb₃B₂ ends, before relaxing and in one cell of its face, in Nb, B at 0.5 Å, Nb at 1.1 Å, B at 1.8 Å", "ZrSiSe ends, before relaxing and in one cell of its face, in Se, Zr at 1.0 Å"], "other_endings": ["in the same DFT with Nb₃B₂ ending in Nb, B at 0.7 Å, Nb at 1.1 Å, Nb at 2.0 Å, which ranks 0.39 J/m² behind: contact potential +1.43 eV and work of separation 1.55 J/m², with a bare work function of 3.47 eV for Nb₃B₂ and Se–Nb nearest across (its joined cell's furthest atom, of Nb, moved 0.43 Å)", "in the same DFT with Nb₃B₂ ending in B, Nb at 0.5 Å, Nb at 1.3 Å, B at 1.8 Å, which ranks 0.67 J/m² behind: contact potential +0.39 eV and work of separation 1.28 J/m², with a bare work function of 4.51 eV for Nb₃B₂ and Se–B nearest across (its joined cell's furthest atom, of B, moved 0.30 Å)"], "bonding": "shortest distance across 2.48 Å (Se–Nb, the film's atom first); contacts within 1.17 times their covalent radii and 0.7 Å of both atoms' shortest: Se–Nb 14.7 per nm² at 2.48–3.17 Å", "structure": {"cell_A": [[3.289, 6.195, 0.0], [-13.156, 6.195, 0.0], [0.0, 0.0, 43.2]], "symbols": "Nb B Nb B Nb Nb B Nb B Nb Nb B Nb B Nb Nb B Nb B Nb Nb B Nb B Nb Nb B Nb B Nb Nb B Nb B Nb Nb B Nb B Nb Nb B Nb B Nb Nb B Nb B Nb Nb B Nb B Nb Nb B Nb B Nb Nb B Nb B Nb Nb B Nb B Nb Nb B Nb B Nb Nb B Nb B Nb Nb B Nb B Nb Nb B Nb B Nb Nb B Nb B Nb Nb B Nb B Nb Se Zr Si Si Zr Se Se Zr Si Si Zr Se Se Zr Si Si Zr Se Se Zr Si Si Zr Se Se Zr Si Si Zr Se Se Zr Si Si Zr Se Se Zr Si Si Zr Se Se Zr Si Si Zr Se Se Zr Si Si Zr Se Se Zr Si Si Zr Se Se Zr Si Si Zr Se Se Zr Si Si Zr Se Se Zr Si Si Zr Se Se Zr Si Si Zr Se Se Zr Si Si Zr Se Se Zr Si Si Zr Se", "substrate_atoms": 100, "positions_from_the_learned_potential_A": [[-8.22, 7.13, 7.39], [-9.87, 11.83, 7.88], [-9.87, 9.3, 8.2], [-9.87, 6.93, 9.07], [-8.22, 11.3, 9.48], [-8.22, 8.2, 10.33], [-9.87, 9.94, 10.77], [-9.87, 6.2, 11.44], [-9.87, 8.64, 12.08], [-8.22, 10.4, 12.53], [-8.22, 7.3, 13.42], [-9.86, 11.74, 13.88], [-9.86, 9.31, 14.51], [-9.88, 6.85, 15.16], [-8.22, 11.31, 15.67], [-8.26, 8.14, 16.44], [-9.85, 10.03, 16.91], [-9.92, 6.22, 18.02], [-9.88, 8.67, 17.98], [-8.22, 10.04, 18.64], [-4.93, 7.13, 7.39], [-9.87, 5.63, 7.88], [-6.58, 9.3, 8.2], [-6.58, 6.93, 9.07], [-8.22, 5.1, 9.48], [-4.93, 8.2, 10.33], [-6.58, 9.94, 10.77], [-6.58, 6.2, 11.44], [-6.58, 8.64, 12.08], [-8.22, 4.2, 12.53], [-4.93, 7.3, 13.42], [-9.88, 5.54, 13.88], [-6.59, 9.29, 14.52], [-6.59, 6.83, 15.17], [-8.24, 5.1, 15.64], [-4.93, 8.14, 16.44], [-6.59, 10.04, 16.89], [-6.63, 6.17, 17.78], [-6.59, 8.64, 17.87], [-8.26, 3.91, 18.57], [-1.64, 7.13, 7.39], [-6.58, 5.63, 7.88], [-6.58, 3.1, 8.2], [-3.29, 6.93, 9.07], [-4.93, 5.1, 9.48], [-1.64, 8.2, 10.33], [-6.58, 3.75, 10.77], [-3.29, 6.2, 11.44], [-3.29, 8.64, 12.08], [-4.93, 4.2, 12.53], [-1.64, 7.3, 13.42], [-6.59, 5.53, 13.87], [-6.58, 3.1, 14.5], [-3.29, 6.84, 15.17], [-4.93, 5.11, 15.63], [-1.64, 8.17, 16.44], [-6.61, 3.85, 16.85], [-3.29, 6.26, 17.88], [-3.29, 8.73, 17.95], [-4.95, 4.04, 18.5], [-11.51, 7.13, 7.39], [-0.0, 5.63, 7.88], [0.0, 3.1, 8.2], [-0.0, 0.74, 9.07], [1.65, 5.1, 9.48], [-11.51, 8.2, 10.33], [-0.0, 3.75, 10.77], [0.0, 0.01, 11.44], [0.0, 2.44, 12.08], [1.64, 4.2, 12.53], [-11.51, 7.3, 13.42], [0.01, 5.54, 13.87], [0.01, 3.11, 14.51], [0.01, 0.66, 15.19], [1.66, 5.12, 15.64], [-11.51, 8.2, 16.46], [0.02, 3.88, 16.87], [-13.07, 6.28, 17.83], [0.03, 2.57, 17.98], [1.67, 4.08, 18.58], [-1.64, 0.94, 7.39], [-3.29, 5.63, 7.88], [-3.29, 3.1, 8.2], [-0.0, 6.93, 9.07], [-1.64, 5.1, 9.48], [-1.64, 2.0, 10.33], [-3.29, 3.75, 10.77], [0.0, 6.2, 11.44], [-3.29, 2.44, 12.08], [-1.64, 4.2, 12.53], [-1.64, 1.11, 13.42], [-3.29, 5.54, 13.87], [-3.28, 3.11, 14.51], [0.01, 6.85, 15.18], [-1.64, 5.12, 15.63], [-1.63, 1.99, 16.46], [-3.26, 3.87, 16.88], [0.02, 6.26, 17.74], [-3.3, 2.54, 17.99], [-1.6, 4.01, 18.58], [-7.38, 11.07, 35.81], [-6.56, 8.74, 34.65], [-8.21, 9.52, 32.51], [-5.74, 10.29, 32.5], [-7.38, 11.07, 30.35], [-6.56, 8.75, 29.28], [-7.38, 11.07, 27.06], [-6.56, 8.75, 25.99], [-8.2, 9.53, 23.83], [-5.74, 10.32, 23.82], [-7.35, 11.12, 21.69], [-6.51, 8.85, 20.53], [-4.1, 9.52, 35.81], [-3.27, 7.2, 34.65], [-4.92, 7.97, 32.51], [-2.45, 8.74, 32.5], [-4.09, 9.52, 30.35], [-3.27, 7.2, 29.28], [-4.09, 9.52, 27.06], [-3.27, 7.2, 25.99], [-4.91, 7.99, 23.85], [-2.46, 8.74, 23.84], [-4.11, 9.54, 21.71], [-3.26, 7.14, 20.51], [-0.81, 7.97, 35.81], [0.02, 5.65, 34.65], [-1.63, 6.42, 32.51], [0.84, 7.19, 32.5], [-0.8, 7.97, 30.35], [0.02, 5.65, 29.28], [-0.8, 7.97, 27.06], [0.02, 5.65, 25.99], [-1.62, 6.42, 23.87], [0.84, 7.18, 23.83], [-0.82, 7.91, 21.73], [-0.03, 5.59, 20.38], [2.48, 6.42, 35.81], [-9.85, 10.29, 34.65], [1.66, 4.87, 32.51], [-9.03, 11.84, 32.5], [2.49, 6.42, 30.35], [-9.85, 10.29, 29.28], [2.49, 6.43, 27.06], [-9.85, 10.3, 25.99], [1.66, 4.87, 23.84], [-9.02, 11.85, 23.82], [2.49, 6.42, 21.71], [-9.86, 10.29, 20.71], [-9.03, 7.97, 35.81], [-8.21, 5.65, 34.65], [-9.85, 6.42, 32.51], [-7.38, 7.19, 32.5], [-9.02, 7.97, 30.35], [-8.2, 5.65, 29.28], [-9.03, 7.97, 27.06], [-8.2, 5.65, 25.99], [-9.84, 6.43, 23.84], [-7.38, 7.22, 23.82], [-9.04, 7.96, 21.69], [-8.07, 5.79, 20.38], [-5.74, 6.42, 35.81], [-4.92, 4.1, 34.65], [-6.56, 4.87, 32.51], [-4.09, 5.65, 32.5], [-5.74, 6.42, 30.35], [-4.91, 4.1, 29.28], [-5.74, 6.43, 27.06], [-4.91, 4.1, 25.99], [-6.56, 4.89, 23.85], [-4.09, 5.66, 23.85], [-5.72, 6.49, 21.7], [-4.91, 4.09, 20.97], [-2.45, 4.87, 35.81], [-1.63, 2.55, 34.65], [-3.27, 3.32, 32.51], [-0.8, 4.1, 32.5], [-2.45, 4.87, 30.35], [-1.62, 2.55, 29.28], [-2.45, 4.88, 27.06], [-1.63, 2.55, 25.99], [-3.27, 3.31, 23.88], [-0.79, 4.1, 23.84], [-2.44, 4.87, 21.75], [-1.68, 2.53, 20.73], [0.84, 3.32, 35.81], [-11.5, 7.2, 34.65], [0.02, 1.78, 32.51], [-10.67, 8.74, 32.5], [0.84, 3.32, 30.35], [-11.49, 7.2, 29.28], [0.84, 3.33, 27.06], [-11.49, 7.2, 25.99], [0.02, 1.77, 23.85], [-10.67, 8.74, 23.82], [0.81, 3.29, 21.7], [-11.59, 7.11, 20.32]], "relaxed_positions_A": [[-8.22, 7.13, 7.39], [-9.87, 11.83, 7.88], [-9.87, 9.3, 8.2], [-9.87, 6.93, 9.07], [-8.22, 11.3, 9.48], [-8.22, 8.2, 10.33], [-9.87, 9.94, 10.77], [-9.87, 6.2, 11.44], [-9.87, 8.64, 12.08], [-8.22, 10.4, 12.53], [-8.22, 7.3, 13.42], [-9.86, 11.74, 13.9], [-9.87, 9.31, 14.5], [-9.88, 6.85, 15.19], [-8.23, 11.33, 15.67], [-8.25, 8.13, 16.45], [-9.87, 10.02, 16.89], [-9.94, 6.22, 18.0], [-9.88, 8.66, 18.0], [-8.25, 10.04, 18.66], [-4.93, 7.13, 7.39], [-9.87, 5.63, 7.88], [-6.58, 9.3, 8.2], [-6.58, 6.93, 9.07], [-8.22, 5.1, 9.48], [-4.93, 8.2, 10.33], [-6.58, 9.94, 10.77], [-6.58, 6.2, 11.44], [-6.58, 8.64, 12.08], [-8.22, 4.2, 12.53], [-4.93, 7.3, 13.42], [-9.87, 5.54, 13.9], [-6.59, 9.29, 14.51], [-6.59, 6.82, 15.19], [-8.25, 5.12, 15.65], [-4.94, 8.13, 16.46], [-6.6, 10.06, 16.88], [-6.63, 6.16, 17.76], [-6.6, 8.66, 17.9], [-8.29, 3.93, 18.57], [-1.64, 7.13, 7.39], [-6.58, 5.63, 7.88], [-6.58, 3.1, 8.2], [-3.29, 6.93, 9.07], [-4.93, 5.1, 9.48], [-1.64, 8.2, 10.33], [-6.58, 3.75, 10.77], [-3.29, 6.2, 11.44], [-3.29, 8.64, 12.08], [-4.93, 4.2, 12.53], [-1.64, 7.3, 13.42], [-6.58, 5.53, 13.89], [-6.58, 3.1, 14.5], [-3.29, 6.84, 15.2], [-4.94, 5.13, 15.64], [-1.64, 8.15, 16.46], [-6.61, 3.85, 16.84], [-3.3, 6.24, 17.88], [-3.3, 8.73, 18.0], [-4.94, 4.0, 18.52], [-11.51, 7.13, 7.39], [-0.0, 5.63, 7.88], [0.0, 3.1, 8.2], [-0.0, 0.74, 9.07], [1.65, 5.1, 9.48], [-11.51, 8.2, 10.33], [-0.0, 3.75, 10.77], [0.0, 0.01, 11.44], [0.0, 2.44, 12.08], [1.64, 4.2, 12.53], [-11.51, 7.3, 13.42], [0.01, 5.55, 13.89], [0.0, 3.12, 14.5], [0.0, 0.66, 15.2], [1.66, 5.14, 15.65], [-11.51, 8.2, 16.46], [0.02, 3.89, 16.85], [-13.06, 6.25, 17.76], [0.05, 2.58, 18.02], [1.69, 4.09, 18.6], [-1.64, 0.94, 7.39], [-3.29, 5.63, 7.88], [-3.29, 3.1, 8.2], [-0.0, 6.93, 9.07], [-1.64, 5.1, 9.48], [-1.64, 2.0, 10.33], [-3.29, 3.75, 10.77], [0.0, 6.2, 11.44], [-3.29, 2.44, 12.08], [-1.64, 4.2, 12.53], [-1.64, 1.11, 13.42], [-3.28, 5.55, 13.89], [-3.28, 3.11, 14.51], [0.01, 6.85, 15.2], [-1.63, 5.15, 15.64], [-1.62, 1.98, 16.48], [-3.25, 3.9, 16.88], [0.03, 6.25, 17.75], [-3.27, 2.57, 18.01], [-1.58, 4.03, 18.6], [-7.38, 11.08, 35.91], [-6.56, 8.76, 34.75], [-8.2, 9.54, 32.61], [-5.74, 10.31, 32.59], [-7.38, 11.08, 30.44], [-6.56, 8.76, 29.38], [-7.38, 11.09, 27.15], [-6.56, 8.76, 26.08], [-8.2, 9.55, 23.91], [-5.74, 10.33, 23.89], [-7.35, 11.15, 21.76], [-6.52, 8.86, 20.58], [-4.09, 9.53, 35.91], [-3.27, 7.21, 34.75], [-4.91, 7.99, 32.61], [-2.45, 8.76, 32.59], [-4.09, 9.54, 30.44], [-3.27, 7.21, 29.38], [-4.09, 9.54, 27.15], [-3.27, 7.22, 26.08], [-4.91, 8.01, 23.93], [-2.46, 8.75, 23.92], [-4.09, 9.56, 21.77], [-3.24, 7.15, 20.56], [-0.8, 7.99, 35.91], [0.02, 5.66, 34.75], [-1.63, 6.44, 32.61], [0.84, 7.21, 32.59], [-0.8, 7.99, 30.44], [0.02, 5.66, 29.38], [-0.8, 7.99, 27.15], [0.02, 5.67, 26.08], [-1.62, 6.43, 23.94], [0.84, 7.2, 23.9], [-0.82, 7.93, 21.8], [-0.04, 5.6, 20.44], [2.48, 6.44, 35.91], [-9.85, 10.31, 34.75], [1.66, 4.89, 32.61], [-9.03, 11.86, 32.59], [2.49, 6.44, 30.44], [-9.85, 10.31, 29.38], [2.49, 6.44, 27.15], [-9.85, 10.31, 26.08], [1.65, 4.88, 23.91], [-9.01, 11.86, 23.9], [2.5, 6.44, 21.79], [-9.87, 10.33, 20.75], [-9.03, 7.99, 35.91], [-8.21, 5.66, 34.75], [-9.85, 6.44, 32.61], [-7.38, 7.21, 32.59], [-9.02, 7.99, 30.44], [-8.2, 5.66, 29.38], [-9.02, 7.99, 27.15], [-8.2, 5.67, 26.08], [-9.83, 6.45, 23.91], [-7.38, 7.23, 23.88], [-9.05, 7.97, 21.75], [-8.03, 5.8, 20.41], [-5.74, 6.44, 35.91], [-4.92, 4.11, 34.75], [-6.56, 4.89, 32.61], [-4.09, 5.66, 32.59], [-5.73, 6.44, 30.44], [-4.91, 4.12, 29.38], [-5.74, 6.44, 27.15], [-4.91, 4.12, 26.08], [-6.57, 4.91, 23.93], [-4.1, 5.68, 23.93], [-5.69, 6.49, 21.79], [-4.91, 4.12, 20.99], [-2.45, 4.89, 35.91], [-1.63, 2.57, 34.75], [-3.27, 3.34, 32.61], [-0.8, 4.11, 32.59], [-2.45, 4.89, 30.44], [-1.62, 2.57, 29.38], [-2.45, 4.89, 27.15], [-1.62, 2.57, 26.08], [-3.27, 3.33, 23.96], [-0.79, 4.11, 23.91], [-2.46, 4.88, 21.82], [-1.68, 2.54, 20.77], [0.84, 3.34, 35.91], [-11.49, 7.21, 34.75], [0.02, 1.79, 32.61], [-10.67, 8.76, 32.59], [0.84, 3.34, 30.44], [-11.49, 7.21, 29.38], [0.84, 3.34, 27.15], [-11.49, 7.22, 26.08], [0.02, 1.78, 23.93], [-10.67, 8.75, 23.89], [0.81, 3.29, 21.77], [-11.56, 7.15, 20.41]], "largest_force_eV_per_A": 0.064}, "notes_on_the_results": {"warnings": ["ZrSiSe has few states at its Fermi level, which its faces, strain or doping can therefore move, and it's calculated without spin–orbit coupling."]}, "run_times": ["structure search with the learned potential PET-MAD and D3 (196 atoms): 341 s on 16 vCPUs (AMD EPYC).", "r²SCAN+rVV10 relaxation of a slab in our DFT code, 7 runs (96 to 196 atoms): 74 to 675 s each on 16 vCPUs (AMD EPYC).", "r²SCAN+rVV10 single point of a slab in our DFT code, 3 runs (196 atoms): 325 to 573 s each on 60 vCPUs (AMD EPYC, Intel Xeon).", "r²SCAN+rVV10 single point of a slab in our DFT code, 4 runs (96 to 100 atoms): 89 to 202 s each on 16 vCPUs (AMD EPYC)."]}